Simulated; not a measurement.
{"formula": "Ba3Te4O11", "space_group": "P-1", "property": "surface energy and band edges", "of": {"face": "(0 1 -1)", "termination": "O, with half a plane of O at 0.47 Å, Te at 0.68 Å, O at 0.81 Å and Te at 1.50 Å beneath it as cut"}, "method": {"name": "r²SCAN on a slab", "program": "dft"}, "notes": ["The cut isn't flat, but goes round some atoms.", "The cut breaks 4.4 Ba–O (2.64 to 3.01 Å) and 2.2 Te–O (1.89 Å) bonds per nm², besides 2.2 Ba–O (3.36 Å) contacts, for the two new faces together.", "The slab is bare and stoichiometric. A learned potential (PET-OMat) chose its cut and starting positions, from which r²SCAN relaxed it, with its middle held.", "The values leave out spin–orbit coupling.", "The remaining notes are on the crystal's structure and ground state.", "The gap in r²SCAN is typically 20 to 30% too narrow, by our tests."], "caution": "Some of these results are doubtful; see the notes after them.", "structure": {"cell": {"a": 7.948, "b": 9.518, "c": 10.079, "alpha": 97.93, "beta": 110.9, "gamma": 103.06}, "sites": [["Ba", "2i", 0.1416, 0.4089, 0.1767], ["Ba", "2i", 0.2839, 0.5432, 0.6269], ["Ba", "2i", 0.3097, 0.015, 0.1131], ["Te", "2i", 0.0497, 0.7596, 0.2829], ["Te", "2i", 0.0776, 0.8773, 0.7029], ["Te", "2i", 0.4391, 0.1935, 0.5387], ["Te", "2i", 0.4716, 0.3078, 0.943], ["O", "2i", 0.0039, 0.0573, 0.1535], ["O", "2i", 0.0581, 0.6771, 0.1082], ["O", "2i", 0.0657, 0.602, 0.3721], ["O", "2i", 0.1474, 0.2787, 0.4129], ["O", "2i", 0.2097, 0.7601, 0.8051], ["O", "2i", 0.264, 0.3518, 0.8104], ["O", "2i", 0.334, 0.8658, 0.3606], ["O", "2i", 0.4, 0.3156, 0.1], ["O", "2i", 0.405, 0.1023, 0.8787], ["O", "2i", 0.4612, 0.6075, 0.3608], ["O", "2i", 0.4817, 0.2069, 0.372]], "relaxed_in": "r²SCAN", "starting_structure": "a measured one from the Crystallography Open Database", "slab": {"atoms": 108, "thickness_A": 22.1, "surface_cell": {"a": 7.95, "b": 11.73, "gamma": 100.8}}}, "values": {"surface_energy_J_per_m2": null, "ionisation_energy_eV": null, "electron_affinity_eV": null}, "ground_state": {"method": "r²SCAN", "program": "dft", "energy_above_hull_meV_per_atom": 0, "magnetic_order": "none"}, "notes_on_the_results": {"notes": ["More than 3.5 Å below the face, neighbouring atoms move 0.6 Å against each other as the slab relaxes, so it may no longer be a piece of this crystal. So its figures are unreliable, and none is given as a value."], "on_the_method": {"known_error": "None applies, since it gives no value."}}, "run_times": {"this_property": ["The learned potential PET-OMat, first guess at the structure, which DFT may not use (36 atoms): 11 s on 4 vCPUs (AMD EPYC).", "The learned potential PET-OMat, screening and relaxations of candidate slabs, 4 runs: from 3.1 min (at most 128 atoms, 1 face) to 12 min (at most 128 atoms, 12 faces) on 16 vCPUs (AMD EPYC), summing to 24 min.", "r²SCAN relaxation in a fixed cell, 10 runs (6 k-points, cell with vacuum): from 52 s (72 atoms, 12 steps) to 2.6 min (108 atoms, 11 steps) on 16 vCPUs (AMD EPYC), summing to 16 min.", "r²SCAN single point, 17 runs: from 12 s (36 atoms, 18 k-points) to 85 s (108 atoms, 9 k-points, cell with vacuum) on 16 vCPUs (AMD EPYC), summing to 10 min.", "r²SCAN single point with band energies, 6 runs: from 10 s (36 atoms, 12 k-points, bands at 1 k-point) to 3.3 min (108 atoms, 6 k-points, bands at 17 k-points, cell with vacuum) on 16 vCPUs (AMD EPYC), summing to 13 min.", "HSE06 single point with band energies (36 atoms, 12 k-points, bands at 4 k-points): 36 s on 32 vCPUs (AMD EPYC).", "HSE06 single point, 4 runs (72 atoms, 4 k-points, cell with vacuum): 2.3 to 3.4 min each on 16 vCPUs, summing to 11 min.", "Together these used 20 vCPU-hours.", "These runs were for 5 cuts of its faces together."]}}